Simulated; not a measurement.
{"material": "P4₂/mnm V₈N(100) on P4₂/mnm RuO₂(110)", "family": "joints between two conductors", "design": {"substrate": "RuO2", "film": "V8N", "fit": 1}, "method": "One abrupt interface between two stoichiometric slabs in vacuum, at 0 K, with the film strained to the substrate. Indices are on the axes of each space group's standard setting. Each crystal was relaxed beforehand in r²SCAN+rVV10 in VASP. The learned potential PET-MAD ranked its faces and endings, and with D3 chose the arrangement, and but for magnetic metals and some other magnets set the film's thinning and inner displacements and each slab's far face, which DFT holds as they are. r²SCAN+rVV10 in our DFT code (PAW, 480 eV, dipole correction) relaxed up to 6 Å on each side of the interface, and the same atoms of each slab alone, for up to three pairs of endings. The values are those of the pair with the highest work of separation less the cost of its two cuts, which is the potential's less what the bare slabs gain in DFT.", "check_against_measurements": {"summary": "The works were compared with published values for 30 pairs. The 6 pairs of solid elements, whose values rest on estimated surface energies, were 0.27 J/m² off (root mean square), but the 24 of a metal on a carbide, nitride or boride, mostly measured as liquid drops and then raised by 28% (the median by which the solid metals' calculated surface energies exceed their liquids' measured surface tensions), were 1.3 J/m² too high on average, and their differences hardly beat predicting none (1.15 against 1.26 J/m²). The work functions of 41 faces, nearly all of elements, were 0.31 eV off, and 0.11 eV too low on average. Works between other compounds, and the distance, are unchecked. About a fifth of the library was added after this comparison: most of its magnets, ordered alloys and semimetals, every crystal of over 24 atoms, and those with Pr, Nd or a noble gas.", "properties": {"work of separation": {"bar": "missed, with an error in a change of 1.18 J/m², against a bar of 0.45 and 1.44 for predicting no change", "least_change_taken_as_resolved": "1.45 J/m²"}, "contact potential": {"bar": "missed, with an error in a change of 0.41 eV, against a bar of 0.30 and 0.82 for predicting no change", "least_change_taken_as_resolved": "0.45 eV"}}}, "warnings": ["Nothing tests how far the two crystals would react in time, or whether this interface could be grown. Other faces, endings or oxygen contents can give very different values."], "substrate": {"formula": "RuO2", "space_group": "P4_2/mnm", "lattice_lengths_A": [4.469, 4.469, 3.11], "face": "(110)", "cells_in_the_ending": 1, "outer_planes_before_relaxing": "O, Ru₂O₂ at 1.2 Å, O at 2.5 Å", "on_the_relaxed_bare_face": "each element's outermost atom lies at a depth of 0.0 Å for O and 1.1 Å for Ru", "bare_work_function_eV": 5.49}, "film": {"formula": "V8N", "space_group": "P4_2/mnm", "lattice_lengths_A": [8.673, 8.673, 2.954], "face": "(100)", "cells_in_the_ending": 1, "outer_planes_before_relaxing": "V₂, V₂ at 0.4 Å, N at 1.4 Å, V₃ at 2.4 Å", "on_the_relaxed_bare_face": "each element's outermost atom lies at a depth of 0.0 Å for V and 1.3 Å for N", "note": "The lattice lengths are the unstrained crystal's, and the bare levels the strained film's.", "bare_work_function_eV": 4.8}, "fit": "3 cells of V₈N(100) on 4 of RuO₂(110), with [001] along [1-12], in 78.6 Å² and 177 atoms; the film is strained by +2.5% and −0.2% in the plane and −1.2% along its normal", "values": {"work_of_separation_J_per_m2": 5.63, "shortest_distance_across_A": 1.84, "contact_potential_eV": -0.69}, "standard_errors": {}, "definitions": {"work_of_separation_J_per_m2": "The energy to part the interface into two relaxed slabs, with the film still strained.", "shortest_distance_across_A": "The shortest distance between an atom of the substrate and one of the film.", "contact_potential_eV": "The film's work function less the substrate's, on the bare faces that join."}, "search": ["the learned potential PET-MAD, with D3's dispersion, relaxed 30 placings of 3 pairs of endings, and has a work of separation of 5.82 J/m² for this one", "RuO₂ ends, before relaxing and in one cell of its face, in O, Ru₂O₂ at 1.2 Å, O at 2.5 Å", "V₈N ends, before relaxing and in one cell of its face, in V₂, V₂ at 0.4 Å, N at 1.4 Å, V₃ at 2.4 Å"], "other_endings": ["in the same DFT with V₈N ending in V₂, V₂ at 2.0 Å, V₂ at 2.2 Å (the cut goes through a plane of V₄, and leaves it partly filled, with V₂), which ranks 0.30 J/m² behind: contact potential −1.52 eV and work of separation 5.55 J/m², with a bare work function of 3.97 eV for V₈N and V–O nearest across (its joined cell's furthest atom, of O, moved 1.65 Å; less sure, for a rearranged joined cell and the start of a reaction or of mixing)", "in the same DFT with V₈N ending in V₂, N at 1.0 Å, V₃ at 2.0 Å, V at 2.4 Å (the cut goes through a plane of V₃, and leaves it partly filled, with V₂), which ranks 1.32 J/m² behind: contact potential −1.51 eV and work of separation 4.59 J/m², with a bare work function of 3.98 eV for V₈N and V–O nearest across (its joined cell's furthest atom, of O, moved 1.95 Å; less sure, for a rearranged joined cell and the start of a reaction or of mixing)"], "bonding": "shortest distance across 1.84 Å (V–O, the film's atom first); contacts within 1.17 times their covalent radii and 0.7 Å of both atoms' shortest: V–O 30.5 per nm² at 1.84–2.50 Å, V–Ru 15.3 per nm² at 2.37–2.67 Å", "structure": {"cell_A": [[6.22, 6.32, 0.0], [-6.22, 6.32, 0.0], [0.0, 0.0, 38.4]], "symbols": "O Ru Ru O O O O Ru Ru O O O O Ru Ru O O O O Ru Ru O O O O Ru Ru O O O O Ru Ru O O O O Ru Ru O O O O Ru Ru O O O O Ru Ru O O O O Ru Ru O O O O Ru Ru O O O O Ru Ru O O O O Ru Ru O O O O Ru Ru O O O O Ru Ru O O O O Ru Ru O O O V V V V N V V V V V V V V N V V V V V V V V N V V V V V V V V N V V V V V V V V N V V V V V V V V N V V V V V V V V N V V V V V V V V N V V V V V V V V N V V V V", "substrate_atoms": 96, "positions_from_the_learned_potential_A": [[-3.11, 6.32, 7.26], [3.11, 3.16, 8.53], [-1.56, 6.32, 8.35], [-1.55, 8.28, 8.38], [-1.55, 10.68, 8.38], [-3.11, 6.32, 9.64], [3.11, 3.16, 10.4], [-3.11, 6.32, 11.58], [-1.56, 9.48, 11.61], [4.67, 5.1, 11.6], [-1.55, 7.54, 11.6], [-3.11, 9.48, 12.83], [-3.11, 6.32, 13.53], [3.09, 3.15, 14.74], [-1.54, 6.32, 14.81], [-1.56, 8.25, 14.75], [-1.56, 10.69, 14.78], [-3.09, 6.32, 16.02], [-3.21, 9.33, 16.68], [-3.18, 6.35, 18.07], [-1.53, 9.34, 17.67], [4.64, 4.96, 17.62], [-1.58, 7.53, 18.41], [-2.94, 9.58, 19.09], [-0.0, 0.0, 7.26], [0.0, 3.16, 8.53], [-4.67, 6.32, 8.35], [1.56, 1.96, 8.38], [1.56, 4.36, 8.38], [-6.22, 6.32, 9.64], [-0.0, 3.16, 10.4], [0.0, 0.0, 11.58], [1.55, 3.16, 11.61], [1.56, 5.1, 11.6], [-4.66, 7.54, 11.6], [-0.0, 3.16, 12.83], [0.0, 0.0, 13.53], [-0.0, 3.15, 14.77], [-4.66, 6.32, 14.76], [1.54, 1.93, 14.74], [1.55, 4.38, 14.8], [0.0, 0.04, 15.96], [-0.02, 3.1, 16.75], [6.05, 6.26, 17.93], [1.51, 3.11, 18.0], [1.62, 5.04, 18.3], [-4.86, 7.46, 18.26], [-0.18, 3.36, 19.28], [-0.0, 6.32, 7.26], [0.0, 9.48, 8.53], [1.55, 6.32, 8.35], [1.56, 8.28, 8.38], [1.56, 10.68, 8.38], [0.0, 6.32, 9.64], [-0.0, 9.48, 10.4], [0.0, 6.32, 11.58], [1.55, 9.48, 11.61], [-4.66, 5.1, 11.6], [1.56, 7.54, 11.6], [-0.0, 9.48, 12.83], [0.0, 6.32, 13.53], [0.01, 9.47, 14.71], [1.55, 6.32, 14.82], [1.57, 8.25, 14.72], [1.56, 10.7, 14.75], [0.0, 6.32, 16.09], [0.08, 9.29, 16.6], [0.1, 6.36, 18.25], [1.6, 9.47, 17.82], [-4.76, 5.11, 17.96], [1.74, 7.55, 18.3], [0.02, 9.3, 19.13], [3.11, 6.32, 7.26], [-3.11, 3.16, 8.53], [4.66, 6.32, 8.35], [-1.55, 1.96, 8.38], [-1.55, 4.36, 8.38], [3.11, 6.32, 9.64], [3.11, 9.48, 10.4], [3.11, 6.32, 11.58], [-1.56, 3.16, 11.61], [-1.55, 5.1, 11.6], [4.67, 7.54, 11.6], [3.11, 9.48, 12.83], [3.11, 6.32, 13.53], [-3.1, 3.16, 14.72], [4.65, 6.32, 14.77], [-1.56, 1.93, 14.75], [-1.54, 4.38, 14.79], [3.09, 6.38, 16.05], [-3.1, 3.18, 16.64], [3.2, 6.22, 18.14], [-1.61, 3.24, 17.86], [-1.55, 5.18, 18.3], [4.63, 7.62, 18.39], [-3.16, 3.62, 19.24], [3.31, 5.9, 31.14], [0.99, 6.16, 30.77], [0.57, 8.72, 30.66], [-2.0, 9.21, 30.51], [4.38, 4.83, 29.98], [2.65, 4.46, 28.9], [2.12, 7.12, 28.78], [-0.43, 7.62, 28.68], [-0.88, 10.17, 28.49], [1.25, 5.91, 26.85], [3.71, 5.52, 26.64], [-2.05, 9.24, 26.51], [0.6, 8.66, 26.51], [0.27, 6.9, 25.54], [2.0, 7.26, 24.55], [2.59, 4.56, 24.55], [-1.1, 10.4, 24.42], [-0.72, 7.89, 24.21], [3.39, 5.84, 22.57], [0.93, 6.19, 22.34], [0.47, 8.77, 22.33], [-2.11, 9.43, 22.23], [4.32, 4.89, 21.2], [2.49, 4.67, 20.24], [1.91, 7.14, 20.21], [-0.53, 7.72, 20.22], [-1.19, 10.77, 19.49], [1.24, 3.79, 31.14], [-1.08, 4.06, 30.77], [-1.5, 6.61, 30.66], [-4.07, 7.11, 30.51], [2.3, 2.72, 29.98], [0.58, 2.35, 28.9], [0.05, 5.02, 28.78], [-2.51, 5.51, 28.68], [-2.95, 8.07, 28.49], [-0.82, 3.81, 26.85], [1.64, 3.42, 26.64], [-4.12, 7.14, 26.51], [-1.48, 6.55, 26.51], [-1.81, 4.8, 25.54], [-0.06, 5.14, 24.56], [0.54, 2.44, 24.58], [-3.15, 8.28, 24.45], [-2.77, 5.77, 24.21], [1.4, 3.67, 22.61], [-1.08, 4.04, 22.41], [-1.56, 6.63, 22.24], [-4.15, 7.17, 22.29], [2.42, 2.67, 21.33], [0.72, 2.29, 20.5], [-0.03, 5.03, 20.26], [-2.51, 5.28, 20.19], [-2.88, 7.89, 20.03], [-0.83, 1.69, 31.14], [3.07, 8.27, 30.77], [-3.58, 4.5, 30.66], [0.08, 11.32, 30.51], [0.23, 0.61, 29.98], [4.73, 6.57, 28.9], [-2.02, 2.91, 28.78], [1.64, 9.73, 28.68], [-5.02, 5.96, 28.49], [3.32, 8.02, 26.85], [-0.44, 1.31, 26.64], [0.03, 11.35, 26.51], [-3.55, 4.44, 26.51], [2.34, 9.01, 25.54], [-2.13, 3.03, 24.57], [4.65, 6.66, 24.55], [-5.25, 6.17, 24.44], [1.37, 10.0, 24.2], [-0.68, 1.54, 22.64], [3.02, 8.28, 22.35], [-3.64, 4.53, 22.3], [-0.1, 11.45, 22.14], [0.3, 0.56, 21.28], [4.69, 6.77, 20.28], [-1.9, 2.8, 20.37], [1.48, 9.78, 20.3], [-4.95, 6.05, 19.8]], "relaxed_positions_A": [[-3.11, 6.32, 7.26], [3.11, 3.16, 8.53], [-1.56, 6.32, 8.35], [-1.55, 8.28, 8.38], [-1.55, 10.68, 8.38], [-3.11, 6.32, 9.64], [3.11, 3.16, 10.4], [-3.11, 6.32, 11.58], [-1.56, 9.48, 11.61], [4.67, 5.1, 11.6], [-1.55, 7.54, 11.6], [-3.11, 9.48, 12.83], [-3.11, 6.32, 13.53], [3.09, 3.15, 14.73], [-1.54, 6.31, 14.81], [-1.56, 8.24, 14.73], [-1.56, 10.7, 14.78], [-3.1, 6.33, 16.02], [-3.2, 9.37, 16.65], [-3.18, 6.35, 18.11], [-1.53, 9.35, 17.65], [4.62, 4.99, 17.71], [-1.59, 7.56, 18.42], [-2.95, 9.63, 19.09], [-0.0, 0.0, 7.26], [0.0, 3.16, 8.53], [-4.67, 6.32, 8.35], [1.56, 1.96, 8.38], [1.56, 4.36, 8.38], [-6.22, 6.32, 9.64], [-0.0, 3.16, 10.4], [0.0, 0.0, 11.58], [1.55, 3.16, 11.61], [1.56, 5.1, 11.6], [-4.66, 7.54, 11.6], [0.0, 3.16, 12.83], [0.0, 0.0, 13.53], [-0.0, 3.15, 14.75], [-4.66, 6.32, 14.78], [1.55, 1.92, 14.73], [1.55, 4.39, 14.77], [0.0, 0.05, 15.97], [-0.02, 3.11, 16.72], [6.06, 6.26, 17.96], [1.51, 3.11, 17.93], [1.59, 5.02, 18.37], [-4.84, 7.48, 18.25], [-0.17, 3.31, 19.29], [-0.0, 6.32, 7.26], [0.0, 9.48, 8.53], [1.55, 6.32, 8.35], [1.56, 8.28, 8.38], [1.56, 10.68, 8.38], [0.0, 6.32, 9.64], [-0.0, 9.48, 10.4], [0.0, 6.32, 11.58], [1.55, 9.48, 11.61], [-4.66, 5.1, 11.6], [1.56, 7.54, 11.6], [0.0, 9.48, 12.83], [0.0, 6.32, 13.53], [0.01, 9.46, 14.7], [1.55, 6.32, 14.83], [1.57, 8.24, 14.71], [1.55, 10.71, 14.74], [0.01, 6.33, 16.08], [0.07, 9.3, 16.58], [0.08, 6.37, 18.29], [1.59, 9.47, 17.78], [-4.74, 5.1, 18.0], [1.72, 7.56, 18.34], [0.04, 9.33, 19.13], [3.11, 6.32, 7.26], [-3.11, 3.16, 8.53], [4.66, 6.32, 8.35], [-1.55, 1.96, 8.38], [-1.55, 4.36, 8.38], [3.11, 6.32, 9.64], [3.11, 9.48, 10.4], [3.11, 6.32, 11.58], [-1.56, 3.16, 11.61], [-1.55, 5.1, 11.6], [4.67, 7.54, 11.6], [3.11, 9.48, 12.83], [3.11, 6.32, 13.53], [-3.1, 3.15, 14.71], [4.65, 6.32, 14.79], [-1.56, 1.93, 14.74], [-1.55, 4.39, 14.76], [3.09, 6.37, 16.07], [-3.09, 3.18, 16.62], [3.17, 6.23, 18.2], [-1.61, 3.23, 17.83], [-1.55, 5.16, 18.3], [4.62, 7.63, 18.44], [-3.18, 3.55, 19.25], [3.29, 5.91, 31.2], [0.97, 6.17, 30.82], [0.54, 8.73, 30.72], [-2.02, 9.22, 30.56], [4.35, 4.84, 30.04], [2.63, 4.47, 28.95], [2.1, 7.13, 28.84], [-0.46, 7.63, 28.74], [-0.9, 10.18, 28.55], [1.23, 5.92, 26.91], [3.68, 5.53, 26.7], [-2.07, 9.25, 26.56], [0.57, 8.67, 26.56], [0.24, 6.91, 25.59], [1.98, 7.27, 24.61], [2.58, 4.56, 24.61], [-1.12, 10.4, 24.48], [-0.74, 7.87, 24.23], [3.38, 5.84, 22.62], [0.9, 6.19, 22.4], [0.48, 8.77, 22.35], [-2.07, 9.43, 22.24], [4.34, 4.91, 21.24], [2.54, 4.72, 20.3], [1.91, 7.13, 20.25], [-0.56, 7.78, 20.24], [-1.14, 10.8, 19.53], [1.21, 3.8, 31.2], [-1.11, 4.07, 30.82], [-1.53, 6.62, 30.72], [-4.1, 7.12, 30.56], [2.28, 2.73, 30.04], [0.55, 2.36, 28.95], [0.02, 5.03, 28.84], [-2.53, 5.52, 28.74], [-2.98, 8.08, 28.55], [-0.85, 3.82, 26.91], [1.61, 3.43, 26.7], [-4.15, 7.15, 26.56], [-1.5, 6.56, 26.56], [-1.83, 4.8, 25.59], [-0.08, 5.15, 24.61], [0.52, 2.45, 24.64], [-3.17, 8.29, 24.52], [-2.79, 5.76, 24.25], [1.39, 3.7, 22.65], [-1.09, 4.05, 22.45], [-1.59, 6.62, 22.25], [-4.15, 7.21, 22.34], [2.42, 2.68, 21.38], [0.75, 2.29, 20.52], [0.0, 5.03, 20.25], [-2.51, 5.27, 20.19], [-2.9, 7.95, 20.03], [-0.86, 1.7, 31.2], [3.04, 8.28, 30.82], [-3.6, 4.51, 30.72], [0.05, 11.33, 30.56], [0.2, 0.62, 30.04], [4.7, 6.58, 28.95], [-2.05, 2.92, 28.84], [1.61, 9.74, 28.74], [-5.05, 5.97, 28.55], [3.3, 8.03, 26.91], [-0.46, 1.32, 26.7], [-0.0, 11.36, 26.56], [-3.58, 4.45, 26.56], [2.31, 9.02, 25.59], [-2.14, 3.03, 24.63], [4.64, 6.65, 24.62], [-5.27, 6.17, 24.51], [1.35, 10.0, 24.24], [-0.7, 1.56, 22.68], [3.02, 8.3, 22.4], [-3.65, 4.53, 22.33], [-0.09, 11.47, 22.17], [0.3, 0.58, 21.32], [4.67, 6.78, 20.31], [-1.89, 2.81, 20.39], [1.47, 9.81, 20.31], [-4.95, 6.07, 19.84]], "largest_force_eV_per_A": 0.067}, "run_times": ["structure search with the learned potential PET-MAD and D3 (177 atoms): 527 s on 16 vCPUs (AMD EPYC).", "r²SCAN+rVV10 relaxation of a slab in our DFT code, 7 runs (81 to 177 atoms): 112 to 1,918 s each on 16 vCPUs (Intel Xeon).", "r²SCAN+rVV10 single point of a slab in our DFT code, 3 runs (177 atoms): 210 to 485 s each on 60 vCPUs (AMD EPYC, Intel Xeon).", "r²SCAN+rVV10 single point of a slab in our DFT code, 4 runs (81 to 96 atoms): 116 to 197 s each on 16 vCPUs (Intel Xeon)."]}